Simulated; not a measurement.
{"formula": "BaScS2F", "space_group": "P4/mmm", "property": "elastic stiffness", "method": {"name": "r²SCAN, from the stresses under strains of about 1% with the atoms relaxed, at 0 K", "program": "dft", "known_error": "In our tests of r²SCAN on semiconductors and insulators without moments, the bulk modulus was typically 6% from the measured one (167 crystals), and the shear modulus 4%, mostly too high (57)."}, "notes": ["The constants are the independent ones, in Voigt's notation, with x along a and y in the plane of a and b.", "The first three moduli are a polycrystal's, as Hill's means of Reuss's and Voigt's bounds, and they give the sound speeds and the Debye temperature. The hydrostatic bulk modulus is a single crystal's, in the limit of zero pressure. The minimum conductivity is Cahill's estimate of what vibrations alone would carry in the same solid fully disordered, at high temperature, and isn't the crystal's.", "An elastically stable crystal can still have unstable vibrations.", "The remaining notes are on the crystal's structure and ground state.", "The gap in r²SCAN is typically 20 to 30% too narrow, by our tests."], "structure": {"cell": {"a": 5.106, "c": 4.153}, "sites": [["Ba", "1a", 0, 0, 0], ["Sc", "1d", 0.5, 0.5, 0.5], ["S", "2e", 0, 0.5, 0.5], ["F", "1c", 0.5, 0.5, 0]], "relaxed_in": "r²SCAN", "starting_structure": "a calculated one from the Alexandria database"}, "values": {"bulk_modulus_GPa": 75.8, "shear_modulus_GPa": 48.2, "young_modulus_GPa": 119, "poisson_ratio": 0.24, "elastically_stable": true, "elastic_constants_GPa": {"C11": 148, "C12": 41.3, "C13": 34.7, "C33": 165, "C44": 42.3, "C66": 43.0}, "density_g_per_cm3": 4.07, "hydrostatic_bulk_modulus_GPa": 75.8, "bulk_modulus_bounds_GPa": [75.8, 75.8], "shear_modulus_bounds_GPa": [47.6, 48.9], "universal_anisotropy_index": 0.14, "bulk_over_shear_modulus": 1.57, "young_moduli_along_x_y_z_GPa": [132, 132, 153], "linear_compressibilities_along_x_y_z_per_TPa": [4.52, 4.52, 4.15], "longitudinal_sound_speed_km_per_s": 5.87, "transverse_sound_speed_km_per_s": 3.44, "mean_sound_speed_km_per_s": 3.82, "debye_temperature_K": 408, "minimum_lattice_thermal_conductivity_W_per_m_K": 0.91}, "ground_state": {"method": "r²SCAN", "program": "dft", "energy_above_hull_meV_per_atom": 0, "magnetic_order": "none"}, "run_times": {"this_property": ["r²SCAN relaxation in a fixed cell for the elastic constants, 4 runs (5 atoms, 160 k-points, 1 step): 9 to 11 s each on 4 vCPUs (AMD EPYC), summing to 40 s."]}}